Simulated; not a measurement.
{"fragment": "ZrHI3", "formula": "ZrHI3", "face": "D0₂₃-ZrAl₃(110)", "about": "Part of a network of reactions for the thermal atomic layer deposition of ZrAl3 on itself. The slab was cut from the crystal at rev-vdW-DF2's lattice (a = 4.007, c = 17.296 Å), and is 8.6 Å thick, with its lowest 57% of atoms held and Al outermost. In rev-vdW-DF2 it had the lowest surface energy of 26 endings of 5 low-index faces that aren't polar, each in its smallest cell, at chemical potentials midway between those of the film's equilibria with its two neighbouring solids. In rev-vdW-DF2's tests of this slab with Cl, CO and an adatom, a finer k-mesh than the energies' moved an energy of adsorption by up to 0.03 eV (1.9%), a wider cell (where the site was the same) by 0.01 eV (0.7%), and more held layers by 0.05 eV (3.6%), where the percentages are of those energies' mean size. The film is taken to be this form of the crystal, though it may grow in another, or be amorphous.", "method": "Plane-wave PAW DFT. rev-vdW-DF2 made the structures and vibrations, from starts that learned potentials proposed, and r²SCAN+rVV10, optB88-vdW and RPBE are single points on those structures. optB88-vdW is close kin to rev-vdW-DF2, so their agreement shows little, and RPBE has no dispersion, so it binds large fragments too weakly. A star marks what is adsorbed. Each fragment is alone in its cell on a clean face, where a film that grows is crowded and rough. Energies are electronic, with no zero-point energy unless they say so. The slab is Al66Zr18, with its lowest 48 atoms held, in a cell of 1.47 nm² by 25 Å, with a dipole correction. Its k-mesh is 2×2 shifted for structures and 3×3 shifted for energies, which are extrapolated from a Gaussian smearing of 0.2 eV. Each energy had a search for lower electronic states. rev-vdW-DF2's also tested for a magnet, and the other methods have spin only where it found one. Free molecules and solids were relaxed in rev-vdW-DF2 too, in cells and meshes of their own, and each method has one cutoff for them and the slab. Atoms count as bonded within 1.22 times the sum of their covalent radii plus 0.1 Å, and hollows of different stacking aren't told apart. Wavenumbers are with the slab held still, so by the reduced mass the stretch of a bond to one of its atoms is too low, by up to about half where that atom is much the lighter.", "search": "The learned potential PET-MAD relaxed 112 starts, which were made by docking it at random sites. It then tried 64 changes to the lowest. Another learned potential relaxed 144 more starts. DFT relaxed 5 of the proposed structures.", "known_errors": ["Against 9 binding energies of H, O and small molecules on Ru, Rh and Ir, derived from measurements, the mean absolute error was 0.33 eV (29% of the mean size) in rev-vdW-DF2, 0.49 (43%) in r²SCAN+rVV10, 0.33 (29%) in optB88-vdW and 0.29 (25%) in RPBE. In rev-vdW-DF2, all of them were too strong. RPBE's error is mostly that of NH₃ and two alkanes, which it binds too weakly or not at all. In rev-vdW-DF2, 7 differences between them of over 0.2 eV (0.61 on average) were 25% off, and 100% had the right sign. So rev-vdW-DF2 missed our pass mark (0.2 eV and 25%, with differences under 50% off and 85% right in sign). Trends between faces are barely tested. No measured case had a halogen, a precursor or a large ligand, or was on Mo or a compound.", "In all 26 whole reactions that were checked against tabulated enthalpies (of metal halides, carbonyls and RuO₄), all four methods put the way from the gaseous precursor to the film too far uphill, by a mean 1.6 to 1.9 eV a molecule (47% to 57% of the mean size). Their spread doesn't show this error, and how it's shared among the steps is unknown.", "A random 75 early fragments were searched again, about three times as hard and from another seed. In rev-vdW-DF2 that found a state over 0.1 eV lower (3% of a mean formation energy) in 6 of them, by at most 0.8 eV. The larger ones among them had had about 50 to 65 starts on PET-MAD, where later ones have 112."], "first_starts_that_became_something_else_on_PET-MAD": {"ZrHI2* + I*": 2}, "formation_energy_eV": {"reaction": "Zr(solid) + 3 HI(g) → ZrHI3* + H2(g)", "rev-vdW-DF2": -6.54, "r²SCAN+rVV10": -7.02, "optB88-vdW": -6.71, "RPBE": -5.38, "range": "1.64 eV, 26% of their mean size (0.48 eV without RPBE)", "signs": "agree"}, "in_rev-vdW-DF2": {"bonded": "Zr to 4 Al and 1 Zr; H to 1 Al; I to 1 Al (×3)", "bonds_to_the_slab_Å": {"Zr1–Al(s)": [2.96, 3.08, 3.15, 3.16], "Zr1–Zr(s)": [3.0], "H2–Al(s)": [1.74], "I3–Al(s)": [2.9], "I4–Al(s)": [2.85], "I5–Al(s)": [2.76]}, "own_bonds_Å": {"Zr1–H2": 1.99, "Zr1–I3": 2.87, "Zr1–I4": 2.87, "Zr1–I5": 2.97}, "bader_charge_e": -1.23, "bader_charges_e": {"Zr1": 1.31, "H2": -0.71, "I3": -0.59, "I4": -0.6, "I5": -0.65}, "work_function_eV": {"clean": 4.21, "with_it": 4.31}, "d_band_centre_of_the_bonded_atoms_when_clean_eV": 1.24, "largest_move_of_a_slab_atom_Å": 0.18, "poses_and_their_eV_above_it_on_the_structures_mesh": [["Zr to 4 Al and 1 Zr; H to 1 Al; I to 1 Al (×3)", 0.0], ["Zr to 5 Al; H to 1 Al; I to 1 Al (×3)", 0.08], ["Zr to 4 Al and 1 Zr; H to 1 Al; I to 1 Al (×3)", 0.09], ["Zr to 5 Al; H to 1 Al; I to 1 Al (×3)", 0.14], ["Zr to 5 Al and 1 Zr; H to 1 Al; I to 2 Al and 1 Zr; I to 1 Al (×2)", 0.23]], "structure_Å": "Zr1 0.00 0.00 1.53; H2 -1.99 0.14 1.53; I3 -0.41 -2.62 2.63; I4 -0.38 2.63 2.61; I5 2.72 0.00 2.72; Zr(s) 0.25 -0.15 -1.46; Al(s) 2.71 -0.66 0.04; Al(s) 0.76 -2.63 -0.02; Al(s) -2.41 0.36 -0.15; Al(s) -0.34 2.50 -0.23"}, "run_times": ["a search for a fragment's poses with the learned potential PET-MAD (89 atoms): 683 s on 16 vCPUs (Intel Xeon).", "relaxations with a learned potential, and not DFT (89 atoms): 26 s on one shared H100.", "rev-vdW-DF2 relaxation of a slab, 6 runs (84 to 89 atoms): 34 to 341 s each on 16 vCPUs (AMD EPYC, Intel Xeon).", "rev-vdW-DF2 single point on a slab, with a search for lower electronic states, 4 runs (84 to 89 atoms): 63 to 528 s each on 16 vCPUs (AMD EPYC, Intel Xeon).", "r²SCAN+rVV10 single point on a slab, with a search for lower electronic states, 2 runs (84 to 89 atoms): 99 to 121 s each on 16 vCPUs (AMD EPYC).", "optB88-vdW single point on a slab, with a search for lower electronic states, 2 runs (84 to 89 atoms): 56 to 135 s each on 16 vCPUs (AMD EPYC, Intel Xeon).", "RPBE single point on a slab, with a search for lower electronic states, 2 runs (84 to 89 atoms): 28 to 31 s each on 16 vCPUs (AMD EPYC).", "rev-vdW-DF2 force constants of an adsorbate by finite differences in the DFT code (89 atoms): 339 s on 16 vCPUs (AMD EPYC)."]}